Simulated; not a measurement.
{"formula": "LaScO3", "space_group": "Pnma", "property": "the band gap in LAK, TASK, mTASK or HLE17, semilocal stand-ins for a hybrid", "method": {"name": "a meta-GGA made for gaps, starting from the crystal as relaxed in r²SCAN", "program": "VASP 6.6.1", "settings": {"functional": "TASK"}, "run_in": "TASK", "in_general": "Each meta-GGA is self-consistent on the ground state's structure and magnetic order, without spin–orbit coupling. Against measured gaps, our mean signed errors for s–p semiconductors and for insulators over 4.5 eV were: TASK +0.1 and −0.5 eV, mTASK +0.4 and +0.5, LAK −0.2 and −2.4, HLE17 −0.3 and −1.7, and r²SCAN −0.6 and −2.5. All were low for oxides with empty d shells, and TASK averaged −0.7 in oxides and fluorides. VASP gives the levels, and our own scripts find the band edges. Any check in GPAW calls Libxc through a wrapper of our own for LAK and HLE17, and makes some of its PAW files afresh."}, "structure": {"cell": {"a": 5.796, "b": 8.097, "c": 5.678}, "sites": [["La", "4c", 0.0438, 0.25, 0.4891], ["Sc", "4a", 0, 0, 0], ["O", "4c", 0.4679, 0.25, 0.598], ["O", "8d", 0.2042, 0.5522, 0.7043]], "relaxed_in": "r²SCAN", "starting_structure": "a measured one from the Crystallography Open Database"}, "values": {"band_gap_in_TASK_in_eV": 5.15, "excess_of_the_least_direct_gap_over_the_band_gap_in_TASK_in_eV": 0}, "notes_on_the_results": {"notes": ["Band gap in TASK, by VASP, on the structure that r²SCAN gave: 5.15 eV, direct, at Γ.", "Band gap in r²SCAN itself, by our DFT code in the ground state: 4.50 eV, direct, at Γ."]}, "run_times": {"this_calculation": ["VASP, TASK ground state and band-edge search (20 atoms, 36 k-points): 20 min on 16 vCPUs (Intel Xeon)."]}}